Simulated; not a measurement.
{"material": "LaSe on diamond(110)", "family": "contacts to diamond", "design": {"semiconductor": "diamond", "face": "(110)", "contact": "LaSe", "termination": null}, "name": "LaSe on diamond(110)", "semiconductor": "diamond", "semiconductor_face": "(110)", "contact": "LaSe", "contact_structure": "relaxed from COD 1539378", "contact_space_group": "Fm-3m", "spin": "none, so any magnetic order is left out", "terminating_element": null, "segregated_element": null, "method": "Periodic cells of alternating semiconductor and contact, each with two interfaces and its own orientation of the contact, which takes the strain. The learned potential PET-MAD chose each cell's endings and arrangement. Our DFT code then relaxed all but the semiconductor's middle in r²SCAN (PAW, 480 eV). A barrier joins r²SCAN's Fermi level to the bulk's HSE06 band edges through the electrostatic potential in that middle, with spin–orbit coupling in the valence edge. It and the interface energy are means of the cell's two interfaces. The interface energy is against the bulk semiconductor and the strained contact, whose strain energy is the learned potential's, at the chemical potentials given, which are in the middle of any range that is left free, and against the pure element for any added atoms. That with no reservoir has each cell at the potentials that favour it least, of those that the two crystals allow. A relaxation has settled once its forces are under 0.12 eV/Å and the next step promises under 0.03 eV, or once they are under 0.35 eV/Å and two steps have gained under 0.03 eV.", "check_against_measurements": {"summary": "This method failed its comparison with measurements on such contacts. Against published hole barriers of 38 contacts on bare or terminated diamond, it was 0.62 eV off (root mean square), and 0.31 eV too high on average. The difference between two contacts or terminations was 0.66 eV off, which ties with the 0.67 eV of predicting none. Compounds and interface energies are unchecked. That comparison came before terminated faces were made to keep their order, and a rerun of most of those cases was no better. The calculated gap is 5.30 eV, against a measured 5.47 (as quoted by Baumann and Nemanich, Journal of Applied Physics 83, 2072, 1998). So these values are this method's, and aren't known to be a real contact's.", "properties": {}}, "notes": ["with one cell, the barrier is that of the arrangement found, and another search could give a different one", "every interface is clean and at 0 K; the search lets the outer 3 to 4 Å of each crystal mix, which for a reactive metal can take up most or all of the contact, as that may be only 11 Å thick", "the search is short and can miss the lowest arrangement, and the barriers have no image lowering or band bending", "the k-mesh is shifted to leave out the zone's centre, so states at a band's very edge aren't sampled; a negative barrier means that the Fermi level lies in the band, and its size is rough", "VASP supplied the band edges' small steps from the k-mesh to the true extrema, and the spin–orbit shift"], "electron_barrier_eV": 3.8, "hole_barrier_eV": 1.5, "hse06_band_gap_eV": 5.3, "interface_energy_J_per_m2": 4.7, "interface_energy_with_no_reservoir_J_per_m2": 4.7, "values_are": "means over the cells", "cells_without_a_result": 0, "barrier_standard_error_eV": 0.14, "barrier_standard_error_is": "from the 0.14 eV by which such a contact's cells usually scatter", "chemical_potentials_against_the_elements_eV": {"C": 0.0, "La": -2.26, "Se": -2.26}, "cells": [{"contact_face": "(110)", "contact_strains_percent": [1.0, 1.0], "area_angstrom2": 26.9, "formula": "C72La7Se7", "electron_barrier_eV": 3.8, "hole_barrier_eV": 1.5, "interface_energy_J_per_m2": 4.7, "k_mesh": [6, 4, 1], "largest_force_eV_per_angstrom": 0.182, "relaxation_settled": true, "thickest_mixed_layer_angstrom": 0.0, "contact_atoms": 14, "contact_atoms_over_3.6_angstrom_from_the_semiconductors": 10, "structure_from_the_learned_potential": {"lattice_angstrom": [[2.518, 3.561, 0.0], [-5.035, 3.561, 0.0], [-0.987, -1.659, 31.949]], "species": ["Se", "La", "Se", "La", "C", "C", "C", "C", "C", "C", "C", "C", "C", "C", "C", "C", "C", "C", "C", "C", "C", "C", "C", "C", "C", "C", "C", "C", "C", "C", "C", "C", "C", "C", "C", "C", "C", "C", "C", "C", "C", "C", "C", "C", "C", "C", "C", "C", "C", "C", "C", "C", "C", "C", "C", "C", "C", "C", "C", "C", "C", "C", "C", "C", "C", "C", "C", "C", "C", "C", "C", "C", "C", "C", "C", "C", "La", "Se", "La", "Se", "La", "Se", "La", "Se", "La", "Se"], "cartesian_positions_angstrom": [[-2.103, 5.696, -11.615], [0.416, 3.917, -11.662], [-0.846, 2.135, -9.828], [-3.307, 3.923, -8.894], [-2.506, 6.18, -6.924], [-1.263, 5.41, -6.887], [1.262, 1.817, -6.878], [-2.519, 2.623, -6.885], [-1.254, 1.903, -6.765], [-0.003, 2.531, -6.751], [1.258, 4.416, -5.699], [-1.261, 4.436, -5.703], [-0.003, 3.597, -5.692], [0.001, 0.016, -5.689], [-3.778, 4.431, -5.662], [-2.516, 3.579, -5.666], [-2.519, 6.228, -4.408], [-1.26, 5.343, -4.413], [-0.002, 2.662, -4.4], [-1.258, 1.78, -4.398], [1.258, 1.778, -4.4], [-2.517, 2.671, -4.402], [-2.518, 3.561, -3.147], [-1.259, 4.451, -3.147], [-2.518, 7.121, -3.147], [-3.777, 4.451, -3.147], [0.0, 3.561, -3.147], [-1.259, 0.89, -3.147], [-1.259, 5.341, -1.888], [-2.518, 2.67, -1.888], [-3.777, 5.341, -1.888], [-2.518, 6.231, -1.888], [-1.259, 1.78, -1.888], [0.0, 2.67, -1.888], [-2.518, 3.561, -0.629], [-1.259, 4.451, -0.629], [-2.518, 7.121, -0.629], [-3.777, 4.451, -0.629], [0.0, 3.561, -0.629], [1.259, 4.451, -0.629], [-1.259, 5.341, 0.629], [-2.518, 2.67, 0.629], [-3.777, 5.341, 0.629], [-2.518, 6.231, 0.629], [-1.259, 1.78, 0.629], [0.0, 2.67, 0.629], [-2.518, 3.561, 1.888], [-1.259, 4.451, 1.888], [-2.518, 7.121, 1.888], [-3.777, 4.451, 1.888], [0.0, 3.561, 1.888], [1.259, 4.451, 1.888], [-1.259, 5.341, 3.147], [-2.518, 2.67, 3.147], [-3.777, 5.341, 3.147], [-2.518, 6.231, 3.147], [-1.259, 1.78, 3.147], [0.0, 2.67, 3.147], [-1.264, 4.453, 4.402], [2.512, 3.561, 4.398], [1.258, 4.449, 4.398], [0.001, 3.567, 4.396], [-3.779, 4.447, 4.413], [-2.52, 3.561, 4.417], [-2.524, 6.216, 5.659], [-1.264, 5.361, 5.668], [-2.522, 2.653, 5.697], [1.26, 1.796, 5.698], [-0.001, 2.635, 5.693], [-1.262, 1.817, 5.691], [1.251, 4.325, 6.756], [0.0, 3.698, 6.752], [0.001, 0.05, 6.876], [-3.77, 4.394, 6.905], [-1.269, 4.405, 6.88], [-2.533, 3.617, 6.913], [-1.844, 5.815, 8.886], [0.685, 4.03, 9.811], [-0.567, 2.247, 11.647], [-3.081, 4.033, 11.594], [-1.825, 5.81, 13.836], [0.692, 4.03, 13.844], [-0.568, 2.249, 15.966], [-3.085, 4.033, 15.966], [-1.826, 5.813, 18.091], [0.691, 4.034, 18.092]]}, "structure_relaxed_in_r2scan": {"lattice_angstrom": [[2.518, 3.561, 0.0], [-5.035, 3.561, 0.0], [-1.059, -1.68, 31.978]], "species": ["Se", "La", "Se", "La", "C", "C", "C", "C", "C", "C", "C", "C", "C", "C", "C", "C", "C", "C", "C", "C", "C", "C", "C", "C", "C", "C", "C", "C", "C", "C", "C", "C", "C", "C", "C", "C", "C", "C", "C", "C", "C", "C", "C", "C", "C", "C", "C", "C", "C", "C", "C", "C", "C", "C", "C", "C", "C", "C", "C", "C", "C", "C", "C", "C", "C", "C", "C", "C", "C", "C", "C", "C", "C", "C", "C", "C", "La", "Se", "La", "Se", "La", "Se", "La", "Se", "La", "Se"], "cartesian_positions_angstrom": [[-2.03, 5.716, -11.576], [0.484, 3.932, -11.683], [-0.768, 2.146, -9.838], [-3.254, 3.969, -8.908], [-2.513, 6.15, -6.861], [-1.258, 5.437, -6.825], [1.261, 1.818, -6.864], [-2.518, 2.627, -6.864], [-1.25, 1.901, -6.748], [-0.003, 2.548, -6.748], [1.26, 4.416, -5.7], [-1.255, 4.432, -5.694], [0.002, 3.591, -5.698], [0.002, 0.018, -5.692], [-3.776, 4.43, -5.664], [-2.51, 3.582, -5.666], [-2.519, 6.227, -4.414], [-1.259, 5.349, -4.411], [-0.001, 2.662, -4.397], [-1.258, 1.784, -4.399], [1.259, 1.779, -4.403], [-2.515, 2.671, -4.404], [-2.518, 3.561, -3.147], [-1.259, 4.451, -3.147], [-2.518, 7.121, -3.147], [-3.777, 4.451, -3.147], [0.0, 3.561, -3.147], [-1.259, 0.89, -3.147], [-1.259, 5.341, -1.888], [-2.518, 2.67, -1.888], [-3.777, 5.341, -1.888], [-2.518, 6.231, -1.888], [-1.259, 1.78, -1.888], [0.0, 2.67, -1.888], [-2.518, 3.561, -0.629], [-1.259, 4.451, -0.629], [-2.518, 7.121, -0.629], [-3.777, 4.451, -0.629], [0.0, 3.561, -0.629], [1.259, 4.451, -0.629], [-1.259, 5.341, 0.629], [-2.518, 2.67, 0.629], [-3.777, 5.341, 0.629], [-2.518, 6.231, 0.629], [-1.259, 1.78, 0.629], [0.0, 2.67, 0.629], [-2.518, 3.561, 1.888], [-1.259, 4.451, 1.888], [-2.518, 7.121, 1.888], [-3.777, 4.451, 1.888], [0.0, 3.561, 1.888], [1.259, 4.451, 1.888], [-1.259, 5.341, 3.147], [-2.518, 2.67, 3.147], [-3.777, 5.341, 3.147], [-2.518, 6.231, 3.147], [-1.259, 1.78, 3.147], [0.0, 2.67, 3.147], [-1.257, 4.451, 4.401], [2.52, 3.562, 4.401], [1.258, 4.443, 4.397], [0.0, 3.565, 4.4], [-3.772, 4.445, 4.412], [-2.514, 3.564, 4.414], [-2.514, 6.211, 5.662], [-1.251, 5.358, 5.664], [-2.516, 2.653, 5.694], [1.265, 1.801, 5.693], [0.004, 2.636, 5.701], [-1.258, 1.815, 5.697], [1.256, 4.331, 6.745], [0.009, 3.685, 6.746], [0.004, 0.041, 6.863], [-3.774, 4.362, 6.837], [-1.259, 4.409, 6.863], [-2.52, 3.645, 6.852], [-1.841, 5.804, 8.908], [0.695, 4.033, 9.841], [-0.568, 2.253, 11.684], [-3.087, 4.029, 11.576], [-1.831, 5.812, 13.895], [0.688, 4.033, 13.865], [-0.572, 2.252, 15.99], [-3.09, 4.032, 15.99], [-1.832, 5.813, 18.084], [0.685, 4.032, 18.114]]}}], "run_times": ["structure search with the learned potential PET-MAD (86 atoms): 631 s on 16 vCPUs (AMD EPYC).", "r²SCAN relaxation in our DFT code (86 atoms): 176 s on 16 vCPUs (Intel Xeon).", "r²SCAN single point in our DFT code (86 atoms): 63 s on 16 vCPUs (AMD EPYC)."]}